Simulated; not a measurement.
{"formula": "MnV4S8", "space_group": "P6_3/mmc", "property": "relaxed structure and formation energy", "method": {"name": "r²SCAN", "program": "dft", "known_error": "On compounds other than oxides and halides in our tests, it missed measured formation enthalpies by 0.06 eV per atom and volumes by 1.6% on average. Its competing phases and elements may have used any of our builds. Put on one zero, their energies agreed within 0.13 meV per atom in nine of ten, but about one magnetic run in fifty ended in another state."}, "notes": ["A learned potential took the relaxation's first steps, and DFT finished it. No distortion of lower symmetry was looked for, except any that an order of spins or orbitals brings, so the crystal may be unstable against one.", "The hull is built from a list of measured and predicted phases of these elements, in the same method. Most of those were relaxed by a learned potential and then loosely by DFT, which in a few left the potential's cell as it was.", "In our tests the cohesive energies of 22 transition metals missed by 0.4 eV per atom on average, and a compound carries its elements' errors in proportion.", "A label such as V1 counts that element's sites, in the structure's order.", "Its gap is called direct or indirect in the zone of the magnetic cell, which is twice as large as the crystal's primitive cell and folds its bands.", "r²SCAN can choose the wrong magnetic order, or give one to a crystal that really has none."], "caution": "Some of these results are doubtful; see the notes after them.", "structure": {"cell": {"a": 6.437, "c": 12.423}, "sites": [["Mn", "2a", 0, 0, 0], ["V", "2b", 0, 0, 0.25], ["V", "6h", 0.4935, 0.987, 0.25], ["S", "4f", "1/3", "2/3", 0.1295], ["S", "12k", 0.1682, 0.3364, 0.6327]], "relaxed_in": "r²SCAN", "before_relaxation": {"source": "a guess, made by putting other elements into another crystal's structure, and relaxing or resizing it with learned potentials", "space_group": "P6_3/mmc", "cell": {"a": 6.453, "c": 12.33}, "sites": [["Mn", "2a", 0, 0, 0], ["V", "2b", 0, 0, 0.25], ["V", "6h", 0.4918, 0.9836, 0.25], ["S", "4f", "1/3", "2/3", 0.1279], ["S", "12k", 0.1678, 0.3356, 0.6325]]}}, "values": {"formation_energy_eV_per_atom": -1.109, "energy_above_hull_meV_per_atom": 28, "cohesive_energy_eV_per_atom": 4.61, "band_gap_eV": 0.2, "gap_is_direct": true, "least_direct_gap_eV": 0.2, "density_g_per_cm3": 3.84, "volume_Å3_per_atom": 17.14, "magnetic_order": "antiferromagnetic", "kind_of_order_is_decided_in_this_method": true, "net_moment_μB_per_formula_unit": 0.0, "dimensions_of_bonding": 3, "is_polar": false, "nearest_neighbours_Å": {"V–S": 2.33, "Mn–S": 2.5}, "neighbours": {"Mn": "6 S at 2.50 Å and 2 V at 3.11 Å [MnS₆ octahedron, angles 81 to 99°]", "V1": "6 S at 2.37 Å, 2 Mn at 3.11 Å and 6 V at 3.22 Å [VS₆ trigonal prism]", "V2": "6 S (2 at 2.33 and 4 at 2.38 Å) and 4 V (2 at 3.09 and 2 at 3.22 Å) [VS₆ trigonal prism]", "S1": "3 V at 2.33 Å", "S2": "3 V (1 at 2.37 and 2 at 2.38 Å) and 1 Mn at 2.50 Å"}, "lowest_mixture_of_other_formulas": [{"formula": "V5S8", "space_group": "C2/m", "share_of_atoms": 0.8, "formation_energy_eV_per_atom": -1.2, "structure_is_from": "the Materials Project"}, {"formula": "MnS2", "space_group": "P-3m1", "share_of_atoms": 0.139, "formation_energy_eV_per_atom": -0.782, "structure_is_by_analogy": true}, {"formula": "MnS", "space_group": "F-43m", "share_of_atoms": 0.061, "formation_energy_eV_per_atom": -1.12, "structure_is_from": "the Materials Project"}], "energy_above_that_mixture_meV_per_atom": 28}, "notes_on_the_results": {"notes": ["Through its 6 S, Mn shares faces with 2 V, and corners with 12 V. Through its 6 S, V1 shares faces with 2 Mn, and edges with 6 V. Through its 6 S, V2 shares edges with 6 V, and corners with 4 Mn.", "The formation energy is relative to antiferromagnetic δ-Mn (lower in r²SCAN than its usual form), bcc V and orthorhombic S₈.", "Another structure of this formula, one built by analogy in space group P-1, lies 28 meV per atom below the crystal. That structure has a formation energy of −1.138 eV per atom and 17.8 Å³ per atom, and is listed with 13 atoms in its primitive cell. On its own mesh of k-points, that structure's gap is zero in r²SCAN (a full calculation may find another magnetic order, and a gap that differs by about 1 eV).", "The MnS in the mixture lies 45 meV per atom below its usual form, which is in space group Fm-3m (COD 9008675).", "The relaxed crystal is itself among the listed phases, one built by analogy with a form of MnTa₄S₈.", "In its magnetic order, a distortion shifts atoms by up to 0.05 Å, which is averaged out in the structure that is given.", "Calculated moments can open a gap as narrow as this crystal's in one that is really a metal, as r²SCAN's do in TaSe₂, though a real gap may also be wider."]}, "run_times": {"relaxation_and_ground_state": ["The learned potential PET-OMat, first guess at the structure, which DFT may not use (26 atoms): 10 s on 4 vCPUs (AMD EPYC).", "r²SCAN single point (26 atoms, 32 k-points, spin-polarised): 6.2 min on 4 vCPUs (AMD EPYC).", "r²SCAN single point, 3 runs (52 atoms, 54 k-points, spin-polarised, light settings): 10 to 22 min each on 32 vCPUs (AMD EPYC), summing to 52 min.", "r²SCAN relaxation, 5 runs (spin-polarised): from 26 s (26 atoms, 144 k-points, 7 steps) to 94 s (26 atoms, 108 k-points, 6 steps) on 16 vCPUs (AMD EPYC), summing to 4.1 min.", "r²SCAN single point, 77 runs (spin-polarised): from 6 s to 2.3 min (both of those: 26 atoms, 108 k-points, light settings) on 16 vCPUs (AMD EPYC), summing to 54 min.", "r²SCAN single point, 5 runs (26 atoms, 32 k-points, spin-polarised, light settings): 20 to 46 s each on 4 vCPUs (AMD EPYC), summing to 3.0 min.", "r²SCAN single point, with its SCF unconverged, 3 runs (52 atoms, 54 k-points, spin-polarised, light settings): 8.3 to 15 min each on 16 vCPUs (AMD EPYC), summing to 34 min.", "r²SCAN single point with band energies, 2 runs (52 atoms, 128 k-points, spin-polarised): 1.7 min (bands at 11 k-points) and 2.6 min (bands at 55 k-points) on 16 vCPUs (AMD EPYC).", "Together these used 54 vCPU-hours."]}}